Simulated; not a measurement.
{"formula": "Y2Rh5CuB2", "space_group": "P4/mbm", "property": "plasma frequency and Fermi velocity", "method": {"name": "r²SCAN", "program": "The DFT code and BoltzTraP2 26.3.1", "known_error": "In our tests on 28 metals, its plasma frequencies missed the measured ones by 13% in the median and were mostly too high, most of all in the magnets Fe and FeSn, at 1.7 and 2.6 times the measured."}, "notes": ["BoltzTraP2 interpolated the bands from 210 irreducible k-points. The sums over the Fermi surface are at 300 K, without spin–orbit coupling. The plasma frequency is Drude's, unscreened. All electrons are taken to have one mean free path λ, which isn't calculated. Correlations that make electrons heavier are left out."], "values": {"plasma_frequency_eV": 4.0, "rms_fermi_velocity_1e5_m_per_s": 4.39, "resistivity_times_mean_free_path_1e-16_ohm_m2": 14.1, "lowest_plasma_frequency_eV": 2.91, "highest_plasma_frequency_eV": 5.56, "resistivity_times_mean_free_path_along_best_axis_1e-16_ohm_m2": 7.06, "resistivity_times_mean_free_path_along_worst_axis_1e-16_ohm_m2": 28.3}, "structure": {"cell": {"a": 9.393, "c": 3.17}, "sites": [["Y", "4g", 0.176, 0.676, 0], ["Rh", "2c", 0, 0.5, 0.5], ["Rh", "8j", 0.0697, 0.219, 0.5], ["Cu", "2a", 0, 0, 0], ["B", "4g", 0.3758, 0.8758, 0]], "relaxed_in": "r²SCAN", "starting_structure": "a calculated one from the Alexandria database"}, "ground_state": {"method": "r²SCAN", "program": "dft", "energy_above_hull_meV_per_atom": 59, "magnetic_order": "none"}, "notes_on_the_results": {"notes": ["The plasma frequency is 2.91 eV in the ab plane and 5.56 along c, with a root mean square of 4.00. On their own k-mesh, these sums have 0.44 states per eV and atom at the Fermi level.", "The resistivity times λ is 28.3 × 10⁻¹⁶ Ω m² in the ab plane and 7.06 along c, with a harmonic mean of 14.1."]}, "run_times": {"this_property": ["r²SCAN single point with band energies, 5 runs (20 atoms, 162 k-points): from 11 s (bands at 90 k-points) to 76 s (bands at 320 k-points) on 16 vCPUs (Intel Xeon), summing to 3.3 min.", "BoltzTraP2, band interpolation and Boltzmann transport, 3 runs (20 atoms, 11 bands): from 5 s (90 irreducible k-points) to 6 s (42 irreducible k-points) on 4 vCPUs (AMD EPYC), summing to 16 s.", "Together these used 54 vCPU-minutes."]}}